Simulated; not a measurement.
{"material": "amorphous Zr₄₃Si₃₁Ta₂₆ oxide", "family": "amorphous high-κ oxides", "design": {"base": "Zr", "second": "Ta", "second_percent": 26, "third": "Si", "third_percent": 31, "fourth": null, "fourth_percent": 0, "nitrogen": 0}, "nominal_atomic_percent": {"O": 68.05, "Si": 9.9, "Ta": 8.31, "Zr": 13.74}, "method": "One cell of this glass, which learned potentials quenched from the melt and DFT then relaxed. One cell's values scatter about the glass's. Springs kept the hot anions from pairing. So fast a quench leaves more disorder than a real glass has, and the composition may really crystallise or unmix. VASP then calculated the cells in r²SCAN+rVV10 at one k-point, without spin. A cell counts as relaxed if no force is over 0.15 eV/Å. A learned potential proposes how the ions follow a strain or a field, and directions in which it slides are pinned. That can leave one cell's modulus a fifth too high. The moduli are Voigt's averages, an upper bound. Neighbours are counted within 1.32 times the cation's usual distance to its three nearest anions, and their means are over the cations. The mean bond length averages each kind of bond's median. The formation energy is from the elements' crystals and molecules, whose runs had their own cutoff and k-meshes, with no correction. The electrons' responses are plain r²SCAN's. The spectrum is of independent electrons on a finer mesh, with the empty bands raised by HSE06's shift. Tauc's line is fitted where α is 30,000 to 200,000 per cm, and no gap is given where it ends well below the cells' lowest transitions. The index is at 633 nm, from ε∞ in a finite field, with that spectrum's dispersion.", "check_against_measurements": {"summary": "Against measurements on dense films and bulk glasses of oxides and oxynitrides, this method's mean error, and its root-mean-square error in a change, were: density 1% low and 5% (45 cases); Young's modulus 18% low and 21% (29 cases); index 1% high and 3% (34 cases); dielectric constant κ 3% low and 37% (76 cases); Tauc gap 13% low and 23% (31 cases, and 1 with no value). Over amorphous materials of all sorts, they were 1% high and 2% for 50 bond lengths, and 1% high and 13% for 53 coordination numbers. No formation energy or thermal conductivity was compared.", "properties": {"density": {"bar": "met", "least_change_taken_as_resolved": "12%"}, "Young's modulus": {"bar": "missed, with an error in a change of 21% (23% among films), against a bar of 11% and 64% for predicting no change", "least_change_taken_as_resolved": "26%"}, "refractive index": {"bar": "missed, with an error in a change of 4.1% among films, against a bar of 3.5% and 19% for predicting no change", "least_change_taken_as_resolved": "7%"}, "dielectric constant κ": {"bar": "missed, with an error in a change of 37% (45% among films), against a bar of 15% and 90% for predicting no change", "least_change_taken_as_resolved": "57%"}, "Tauc gap": {"bar": "missed, with an error in a change of 23%, against a bar of 9% and 39% for predicting no change", "least_change_taken_as_resolved": "26%"}, "mean bond length": {"bar": "missed, with an error in a change of 2.7% among films, against a bar of 2% and 22% for predicting no change", "least_change_taken_as_resolved": "4%"}, "mean coordination number": {"bar": "missed, with an error in a change of 13% (15% among films), against a bar of 10% and 69% for predicting no change", "least_change_taken_as_resolved": "17%"}}}, "known_limit": "In the comparison with measurements, five of nine films with much La or Zr had a calculated κ of 1.6 to 1.8 times the measured one, though two of LaLuO₃ had a third too little. So a rise in κ that comes from adding either may not be real.", "atoms_in_the_cell": {"O": 68, "Si": 10, "Ta": 8, "Zr": 14}, "density_g_per_cm3": 4.899, "youngs_modulus_gpa": 90.758, "mean_coordination": 5.344, "mean_bond_length_angstrom": 1.964, "formation_energy_ev_per_atom": -3.257, "bulk_modulus_gpa": 70.008, "shear_modulus_gpa": 35.344, "failures": [], "structure_from_the_learned_potential": {"cubic_cell_side_angstrom": 11.19, "positions_angstrom": {"O": [[3.441, 7.684, 4.569], [1.995, 3.958, 2.281], [6.671, 5.677, 6.844], [5.604, 3.809, 8.954], [4.321, 5.703, 2.778], [0.757, 8.986, 9.397], [5.901, 10.754, 2.487], [3.116, 5.421, 10.881], [0.183, 10.246, 6.053], [5.293, 0.803, 9.066], [8.148, 8.296, 8.848], [5.443, 1.071, 0.492], [9.912, 0.034, 2.415], [3.311, 4.661, 7.547], [3.382, 2.57, 0.501], [1.03, 3.38, 5.988], [4.201, 2.477, 6.477], [0.169, 4.773, 4.111], [7.821, 4.374, 4.459], [5.345, 1.23, 4.41], [8.921, 10.164, 7.07], [1.495, 0.366, 10.123], [7.735, 7.914, 6.412], [10.97, 5.264, 8.172], [10.902, 6.294, 1.76], [0.787, 2.829, 8.833], [6.563, 6.352, 9.863], [9.768, 6.2, 5.429], [5.676, 9.626, 0.201], [2.354, 0.801, 6.849], [9.649, 2.103, 9.923], [8.656, 4.532, 9.465], [5.922, 9.414, 8.731], [4.899, 7.91, 6.728], [8.662, 1.97, 1.188], [8.806, 6.869, 3.152], [3.481, 10.624, 1.156], [5.948, 7.232, 4.268], [2.962, 7.979, 10.901], [8.323, 8.442, 0.567], [6.736, 10.199, 4.782], [10.937, 0.371, 8.045], [1.035, 10.785, 3.583], [1.904, 6.628, 8.855], [0.818, 1.464, 1.703], [2.178, 8.806, 6.796], [10.271, 7.9, 7.463], [4.336, 5.465, 5.478], [0.682, 9.954, 1.104], [9.557, 3.739, 6.496], [7.796, 1.261, 3.609], [9.463, 1.138, 5.841], [3.233, 2.395, 9.342], [8.173, 0.062, 10.553], [2.557, 1.874, 4.244], [6.931, 2.739, 6.385], [3.491, 10.315, 4.609], [9.979, 2.501, 3.523], [5.441, 3.958, 0.314], [0.501, 7.958, 3.926], [0.165, 3.862, 11.087], [4.778, 10.716, 6.749], [10.3, 6.788, 10.385], [7.122, 2.521, 10.346], [4.298, 6.833, 8.784], [7.882, 5.185, 0.794], [3.341, 10.189, 9.001], [1.293, 6.243, 6.177]], "Si": [[4.481, 6.446, 4.18], [6.488, 0.26, 3.811], [4.811, 10.588, 8.395], [8.816, 8.614, 7.389], [3.163, 6.724, 9.947], [9.144, 1.433, 2.624], [5.075, 10.813, 1.096], [0.349, 11.106, 2.173], [10.152, 11.167, 6.702], [8.382, 1.623, 10.81]], "Ta": [[10.666, 6.483, 3.576], [8.455, 2.764, 5.383], [7.0, 4.631, 10.414], [4.947, 2.29, 10.305], [11.136, 4.93, 6.208], [3.711, 0.963, 5.365], [10.441, 3.789, 9.524], [0.081, 7.278, 8.942]], "Zr": [[7.363, 9.507, 10.424], [1.59, 2.183, 10.81], [0.975, 2.862, 3.456], [1.45, 10.472, 7.966], [3.127, 6.728, 6.886], [5.083, 9.163, 5.242], [2.384, 2.886, 7.516], [2.213, 9.821, 11.031], [3.669, 4.494, 1.308], [9.092, 6.732, 0.961], [6.295, 7.362, 8.117], [5.38, 4.078, 6.987], [7.702, 6.269, 4.998], [1.603, 9.329, 4.844]]}}, "structure_relaxed_by_dft": {"cubic_cell_side_angstrom": 11.153, "positions_angstrom": {"O": [[3.42, 7.67, 4.563], [1.952, 3.94, 2.247], [6.67, 5.655, 6.82], [5.564, 3.819, 8.948], [4.275, 5.714, 2.75], [0.762, 8.954, 9.378], [5.877, 10.672, 2.511], [3.093, 5.343, 10.804], [0.174, 10.2, 6.038], [5.303, 0.79, 9.057], [8.144, 8.244, 8.814], [5.435, 1.072, 0.532], [9.869, 0.024, 2.419], [3.295, 4.641, 7.52], [3.363, 2.54, 0.501], [1.032, 3.362, 5.941], [4.199, 2.467, 6.465], [0.158, 4.763, 4.087], [7.797, 4.348, 4.438], [5.358, 1.238, 4.396], [8.877, 10.163, 7.081], [1.481, 0.355, 10.11], [7.71, 7.91, 6.364], [10.927, 5.272, 8.124], [10.877, 6.257, 1.731], [0.787, 2.849, 8.813], [6.544, 6.373, 9.892], [9.73, 6.183, 5.394], [5.632, 9.591, 0.191], [2.347, 0.794, 6.812], [9.6, 2.09, 9.837], [8.598, 4.549, 9.411], [5.922, 9.37, 8.691], [4.896, 7.886, 6.703], [8.661, 1.985, 1.166], [8.77, 6.854, 3.12], [3.454, 10.587, 1.19], [5.925, 7.223, 4.238], [2.983, 7.929, 10.886], [8.266, 8.394, 0.595], [6.771, 10.172, 4.792], [10.917, 0.4, 8.016], [1.032, 10.814, 3.604], [1.906, 6.618, 8.815], [0.797, 1.455, 1.674], [2.181, 8.779, 6.775], [10.258, 7.906, 7.39], [4.327, 5.449, 5.449], [0.68, 9.889, 1.133], [9.522, 3.725, 6.51], [7.774, 1.271, 3.58], [9.446, 1.136, 5.794], [3.222, 2.354, 9.303], [8.146, 0.046, 10.546], [2.587, 1.896, 4.211], [6.905, 2.713, 6.402], [3.502, 10.281, 4.588], [9.955, 2.508, 3.507], [5.416, 3.939, 0.349], [0.518, 7.961, 3.871], [0.087, 3.851, 11.065], [4.783, 10.696, 6.724], [10.252, 6.751, 10.328], [7.088, 2.517, 10.315], [4.304, 6.794, 8.756], [7.854, 5.109, 0.827], [3.341, 10.154, 8.977], [1.285, 6.229, 6.155]], "Si": [[4.455, 6.441, 4.156], [6.491, 0.254, 3.804], [4.812, 10.551, 8.37], [8.79, 8.601, 7.354], [3.158, 6.678, 9.914], [9.121, 1.442, 2.604], [5.052, 10.771, 1.116], [0.345, 11.067, 2.175], [10.122, 11.138, 6.681], [8.357, 1.614, 10.76]], "Ta": [[10.633, 6.483, 3.54], [8.414, 2.753, 5.381], [6.955, 4.619, 10.394], [4.926, 2.272, 10.286], [11.09, 4.914, 6.166], [3.715, 0.961, 5.342], [10.372, 3.79, 9.471], [0.073, 7.25, 8.883]], "Zr": [[7.336, 9.455, 10.396], [1.553, 2.18, 10.789], [0.968, 2.849, 3.459], [1.45, 10.432, 7.955], [3.112, 6.721, 6.865], [5.107, 9.137, 5.221], [2.369, 2.863, 7.499], [2.207, 9.769, 11.014], [3.645, 4.466, 1.31], [9.053, 6.675, 0.936], [6.285, 7.316, 8.097], [5.351, 4.073, 6.971], [7.68, 6.259, 4.969], [1.607, 9.31, 4.821]]}}, "run_times": ["melt and quench on the learned potential PET-MAD-S 1.6 (with VASP's single points, to correct its pressure), 6 runs (97 to 101 atoms): 6,106 to 6,948 s each on 4 vCPUs (AMD EPYC).", "r²SCAN+rVV10 relaxation in VASP, 6 runs (97 to 101 atoms): 242 to 1,680 s each on 16 vCPUs (AMD EPYC, Intel Xeon).", "r²SCAN response to a field in VASP, 4 runs (97 to 100 atoms): 1,024 to 3,305 s each on 16 vCPUs (AMD EPYC, Intel Xeon).", "r²SCAN+rVV10 force constants in VASP, 4 runs (97 to 100 atoms): 475 to 877 s each on 16 vCPUs (AMD EPYC).", "r²SCAN+rVV10 elastic constants in VASP, 6 runs (97 to 101 atoms): 806 to 1,534 s each on 16 vCPUs (AMD EPYC, Intel Xeon).", "HSE06 levels in VASP, 4 runs (97 to 100 atoms): 160 to 315 s each on 16 vCPUs (AMD EPYC).", "r²SCAN optical spectrum in VASP, 4 runs (97 to 100 atoms): 620 to 913 s each on 16 vCPUs (AMD EPYC)."]}